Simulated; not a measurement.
{"formula": "CePO4", "space_group": "P6_222", "property": "orbital make-up of the electronic states", "method": {"name": "r²SCAN+U (U = 1 eV on Ce), with Löwdin's projections of the states", "program": "dft", "known_error": "We haven't tested it with a U on an f shell, and without a U another choice of orbitals often changes a share by 10 to 60% of itself, and typically moves a centre by 0.1 eV, or by 0.3 for an early metal's d and 0.7 for a metal's p."}, "notes": ["The DFT code projects the states on free atoms' orbitals, made orthogonal by Löwdin's method, and our own script averages over energy, so counts and shares are approximate.", "A shell's centre is the mean energy of the middle 80% of its filled states, over all its element's atoms, and its marks are the means around their 10% and 90% points. Its count includes its share of the bonds, so a formally empty shell has one too.", "What a shell has below the lowest energy that is counted, as in the 2s bands of N, O and F, is left out, so its count can be short.", "Energies are from the valence-band top, and states are counted down to −12 eV. A shell may have gaps between its marks, so its centre is a mean and needn't be a level. Weight in a distant band can pull a mark far out, and the centre too.", "The U lowers the filled states of the shell that it acts on and raises the empty ones, so these figures depend on its size.", "The shares of the highest filled and the lowest empty state are means over any states that are degenerate with them. Those within 0.3 eV can differ, since a flatter band nearby can outweigh that state.", "The rest of the states lies in shells that aren't named, such as most elements' outer s, or in no orbital, as between the atoms. Most metals' empty p shells aren't projected on, so their neighbours' counts and shares take in part of that weight.", "The d shell of Ce is wide enough to take in part of the neighbours' states, so its weight in the filled states can be too high.", "These states are calculated without spin–orbit coupling, which would split Ce 4f.", "The remaining notes are on the crystal's structure and ground state.", "A real form can lie above another if it is made at high pressure or temperature. DFT can also misrank two forms, as r²SCAN puts rutile above anatase, and hcp Co above bcc.", "In our tests on UO₂, CeO₂ and CeF₃, the gap in r²SCAN+U was about 1 to 3 eV too narrow (against the measured gaps in Chen and Kaltsoyannis, J. Phys. Chem. C 126, 11426, 2022; Lukens et al., Chemical Science, 2023; and Itoh et al., Journal of Luminescence, 2009).", "r²SCAN+U can choose the wrong magnetic order, or give one to a crystal that really has none."], "caution": "The crystal's structure or ground state is in some doubt; see the notes after the results.", "structure": {"cell": {"a": 7.167, "c": 6.445}, "sites": [["Ce", "3c", 0.5, 0, 0], ["P", "3d", 0.5, 0, 0.5], ["O", "12k", 0.1369, 0.4469, 0.3128]], "relaxed_in": "r²SCAN+U (U = 1 eV on Ce)", "starting_structure": "a calculated one from the Materials Project"}, "values": {"filled_shells": {"Ce 5d": {"electrons_per_atom": 1.0, "centre_eV": -5.59, "lower_mark_eV": -8.4, "upper_mark_eV": -3.4}, "Ce 4f": {"electrons_per_atom": 1.2, "centre_eV": -0.27, "lower_mark_eV": -3.6, "upper_mark_eV": 0.0}, "P 3p": {"electrons_per_atom": 1.0, "centre_eV": -7.24, "lower_mark_eV": -7.7, "upper_mark_eV": -5.8}, "O 2p": {"electrons_per_atom": 4.9, "centre_eV": -4.91, "lower_mark_eV": -7.9, "upper_mark_eV": -3.0}}, "shares_within_0.3_eV_of_the_valence_band_top_percent": {"Ce 4f": 99, "O 2p": 1}, "shares_within_0.3_eV_of_the_conduction_band_bottom_percent": {"Ce 4f": 97, "O 2p": 1, "Ce 5d": 1, "the rest": 1}, "shares_of_the_highest_filled_state_percent": {"Ce 4f": 98, "O 2p": 2}, "shares_of_the_lowest_empty_state_percent": {"Ce 4f": 99, "the rest": 1}, "other_spins_edge_below_the_valence_band_top_eV": 0.02, "other_spins_edge_above_the_conduction_band_bottom_eV": 0.06, "top_and_bottom_have_opposite_spins": false}, "ground_state": {"method": "r²SCAN+U", "program": "dft", "energy_above_hull_meV_per_atom": 30, "magnetic_order": "ferrimagnetic", "kind_of_order_is_decided_in_this_method": false}, "notes_on_the_results": {"notes": ["The remaining notes are on the crystal's structure and ground state.", "The crystal lies 30 meV per atom above another structure of this formula, a measured one (COD 9001648) in space group P2_1/c.", "The magnetic order is undecided, since the lowest states are too close to rank with confidence.", "The gap depends on the order: in r²SCAN+U and on the same k-points, another state, with opposed spins and no net moment, has a gap that is 0.08 eV wider.", "The electrons with a U may settle in several states, and this is the lowest that a search found in this cell."]}, "run_times": {"this_property": ["r²SCAN+U single point with density of states (18 atoms, 4×4×4 k-mesh, 9×9×9 k-mesh for the density of states, spin-polarised): 1.7 min on 16 vCPUs (AMD EPYC)."]}}